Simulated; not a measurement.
{"subject": "Diffusion of one Mn adatom on Cu(111)", "series": ["Adatoms on Cu(111), in which the adatom changes", "Mn adatoms on metals' close-packed faces, in which the substrate's metal changes"], "substrate": "The cell has Cu₆₄ and one adatom, in 10.07 × 10.07 Å at 60°, and is 21.7 Å high. It was cut from the fcc crystal (a = 3.561 Å in r²SCAN+rVV10), with close-packed rows along x, and its lowest 32 atoms are held. The clean slab was relaxed in each semilocal method, also from one random shake, which found nothing lower by over 0.02 eV. No other reconstruction was tried, whatever the real face does.", "method": {"r²SCAN+rVV10": "Plane-wave PAW in the DFT code, with a cutoff of 510 eV (the middle of a smooth one), 3 × 3 k-points centred on Γ, Gaussian smearing of 0.15 eV extrapolated to zero, and a dipole correction. Spin is collinear, with a free moment. Each site and saddle is converged to 0.03 eV/Å on DFT's own forces, and each saddle's DFT curvature along its path is negative or nearly zero, unless a doubt says otherwise. Forces had an SCF tolerance of 1e-6 eV an atom, which is looser than the default. Each energy had the default, and the program's search for lower electronic states.", "PBEsol": "Converged in the same way at its own lattice constant (+0.1%), with a cutoff of 420 eV. Its points began at r²SCAN+rVV10's, and it had no search of its own for other sites or paths.", "RPBE": "Converged in the same way at its own lattice constant (+3.2%), with a cutoff of 420 eV. Its points began at r²SCAN+rVV10's, and it had no search of its own for other sites or paths.", "search": "The learned potential PET-OMat-S v1.0.0, corrected to this case's 9 r²SCAN+rVV10 points, proposed the structures. From 6 unlike places it found 2 sites and traced 1 path between sites, and 4 exchanges with one surface atom, of which DFT followed the lowest if it came within about 0.6 eV of the hops. Every energy here is DFT's, but which sites a saddle joins, and the stability of each point in other directions, rest on that corrected potential. An exchange that DFT didn't follow can still end far below the adatom's lowest site.", "left_out": "The energies have no zero-point or thermal part, and no spin–orbit coupling. The cell is neutral, and the surface has no defects but those named."}, "known_errors": ["Against 87 measured barriers on flat faces, mostly of metals, r²SCAN+rVV10's median error is 26% (0.08 eV), more often too high than too low, which misses our mark of 20%. Between cases that share an adatom or a substrate and differ by over 0.1 eV, it has the right order in 169 of 186 pairs, with a mean error of 47% of the mean difference. The measurements have errors too, and those of different laboratories sometimes differ severalfold. On the 67 that all three have, the median errors are 25% in r²SCAN+rVV10, 26% in PBEsol and 19% in RPBE.", "Against 26 measured adsorption energies of metal atoms, nearly all on metals, r²SCAN+rVV10's median error is 26% (0.53 eV; always guessing the measured median gives 15%), and it binds too strongly in 21. That misses our mark of 10%.", "A harder search from other starts, begun on another potential, was made for 24 random cases of this sort. It changed none of 31 barriers by over 0.03 eV, and 2 more had a value in only one of the searches. Rearranged structures are only met by chance, and it met one over 0.1 eV below the usual search's lowest in 1 of those cases. In one its lowest site was 1.6 eV (20%) higher.", "In 15 random cases on flat metals, two more layers with a finer k-mesh and more vacuum changed barriers by a mean of 0.01 eV (2% of their mean size) and at most 0.03 eV, and adsorption energies by a mean of 0.04 eV (1% or less of their mean size) and at most 0.14 eV. In 1 case the larger cell gave no barrier. In one more the two cells' lowest sites were unlike structures, 2.8 eV apart.", "In 11 random cases on flat metals, a wider cell changed barriers by a mean of 0.01 eV (3% of their mean size) and at most 0.07 eV, and adsorption energies by a mean of 0.04 eV (1% of their mean size) and at most 0.11 eV. In one more the two cells' lowest sites were unlike structures, 1.1 eV apart."], "meanings": "An adsorption energy is from the clean slab and the free atom, and is negative where the atom binds. A barrier for hopping is the highest saddle on the lowest route that was found from the adatom's lowest site to a copy of it, less that site's energy. A structure counts as rearranged, and not as a site, if an atom of the slab has left its place, or if the adatom lies over 2 Å below where it would touch the slab from above (by covalent radii).", "energies_eV": {"barrier for hopping, in the easiest direction": {"r²SCAN+rVV10": 0.029, "PBEsol": 0.03, "RPBE": 0.027}, "adsorption energy": {"r²SCAN+rVV10": -2.705, "PBEsol": -2.848, "RPBE": -2.042}}, "agreement_between_methods": ["The barrier for hopping spans 0.003 eV among these 3 methods, or 10% of their mean size.", "The adsorption energy spans 0.806 eV among these 3 methods, or 32% of their mean size.", "They agree on the sign of each energy that more than one of them gives."], "rates_per_second": {"about": "At 25, 100, 250 and 400 °C, for crossing one copy of that saddle from the site that its barrier counts from, by transition-state theory with no tunnelling or recrossing. Every method takes r²SCAN+rVV10's prefactors, which treat the adatom alone, on a held slab, as a quantum harmonic oscillator. The prefactors haven't been checked against measurements, and an error of 0.1 eV in a barrier changes a rate 49-fold at 25 °C and 5.6-fold at 400 °C.", "hopping, in the easiest direction": {"prefactor": "1.6e12, 1.6e12, 1.6e12, 1.6e12 (from vibrations of 2.2, 2.2 and 5.5 THz at the site, and 3.0 and 5.5 THz across the saddle)", "note": "The barrier is under 3 kT from 25 °C in r²SCAN+rVV10, PBEsol and RPBE. The motion is then no longer by separate hops, and the rate is only a scale.", "r²SCAN+rVV10": "5.2e11, 6.5e11, 8.5e11, 9.8e11", "PBEsol": "5.0e11, 6.3e11, 8.3e11, 9.6e11", "RPBE": "5.6e11, 6.9e11, 8.8e11, 1.0e12", "fastest_over_slowest": "1.1, 1.1, 1.1, 1.1"}}, "routes_in_r²SCAN+rVV10": {"barrier for hopping, in the easiest direction": "Routes of this height span the whole plane. On the corrected potential one of them has 2 moves, of 1.4 and 1.5 Å, and advances by (1.3, -2.2) Å."}, "sites_and_saddles_in_r²SCAN+rVV10": {"lowest site": {"place": "an fcc hollow (above no atom of the second layer)", "nearest_neighbours_A": "3 Cu at 2.47", "height_over_the_clean_slab's_outermost_atom_A": 1.95, "most_displaced_atom_of_the_slab": "Cu, by 0.04 Å", "adatom's_Bader_charge_e": 0.59, "adatom's_Hirshfeld_moment_muB": 4.87, "cell's_moment_muB": 5.15, "change_in_the_work_function_eV": -0.82, "atoms_around_the_adatom_A": "Mn 0.00 0.00 0.00; Cu 0.00 1.47 -1.98; Cu 1.28 -0.76 -1.97; Cu -1.28 -0.76 -1.97; Cu 2.50 1.43 -1.92; Cu -2.51 1.43 -1.92; Cu 0.00 -2.91 -1.92"}, "saddle of the hop": {"energy_over_the_lowest_site_eV": 0.029, "place": "a bridge", "nearest_neighbours_A": "2 Cu at 2.41, 1 Cu at 2.82, 1 Cu at 2.87", "height_over_the_clean_slab's_outermost_atom_A": 1.94, "most_displaced_atom_of_the_slab": "Cu, by 0.10 Å", "adatom's_Bader_charge_e": 0.59, "adatom's_Hirshfeld_moment_muB": 4.87, "cell's_moment_muB": 5.14, "change_in_the_work_function_eV": -0.82, "adatom's_rough_share_of_the_motion_along_the_path": 0.99, "atoms_around_the_adatom_A": "Mn 0.00 0.00 0.00; Cu 0.63 -1.16 -2.01; Cu -0.69 1.13 -2.01; Cu 1.83 1.06 -1.88; Cu -1.87 -1.08 -1.88; Cu 3.13 -1.11 -1.93; Cu 0.60 3.26 -1.93; Cu -0.66 -3.29 -1.93; Cu -3.18 1.08 -1.93; Cu 0.60 0.35 -4.00"}, "other site 1": {"energy_over_the_lowest_site_eV": 0.006, "place": "an hcp hollow (above an atom of the second layer)", "nearest_neighbours_A": "3 Cu at 2.47", "height_over_the_clean_slab's_outermost_atom_A": 1.95, "most_displaced_atom_of_the_slab": "Cu, by 0.04 Å", "adatom's_Bader_charge_e": 0.59, "adatom's_Hirshfeld_moment_muB": 4.86, "cell's_moment_muB": 5.14, "change_in_the_work_function_eV": -0.82, "atoms_around_the_adatom_A": "Mn 0.00 0.00 0.00; Cu -1.29 0.74 -1.97; Cu 1.29 0.74 -1.97; Cu 0.00 -1.49 -1.97; Cu 0.00 2.89 -1.92; Cu -2.51 -1.45 -1.92; Cu 2.51 -1.45 -1.92; Cu 0.00 0.00 -4.00"}}, "clean_surface": {"work_function_eV": {"r²SCAN+rVV10": 4.93, "PBEsol": 4.93, "RPBE": 4.6}, "top_layer's_d_band_centre_from_the_Fermi_level_eV": {"r²SCAN+rVV10": {"Cu": -2.63}}}, "free_atom": {"moment_muB": {"r²SCAN+rVV10": 5.0, "PBEsol": 5.0, "RPBE": 5.0}}, "run_times": ["r²SCAN+rVV10 relaxation of a bulk metal in the DFT code (1 atoms): 8 s on 8 vCPUs (AMD EPYC).", "r²SCAN+rVV10 relaxation of a clean slab (64 atoms): 268 s on 16 vCPUs (AMD EPYC).", "search for sites and paths on the learned potential PET-OMat-S v1.0.0 (65 atoms): 113 s on 8 vCPUs (AMD EPYC).", "r²SCAN+rVV10 single points that steer the search in the DFT code, 3 runs (65 atoms): 111 to 255 s each on 16 vCPUs (AMD EPYC, Intel Xeon, Intel Xeon 6975P-C).", "search for sites and paths on the learned potential PET-OMat-S v1.0.0, corrected to the DFT points so far, 2 runs (65 atoms): 133 to 252 s each on 8 vCPUs (AMD EPYC).", "r²SCAN+rVV10 points that settle a minimum, and its search for lower states, in the DFT code, 2 runs (65 atoms): 317 to 387 s each on 16 vCPUs (AMD EPYC, Intel Xeon).", "r²SCAN+rVV10 points that settle a saddle, and its search for lower states, in the DFT code (65 atoms): 473 s on 16 vCPUs (AMD EPYC).", "r²SCAN+rVV10 single point of a clean slab, with the search for lower states, in the DFT code (64 atoms): 305 s on 16 vCPUs (AMD EPYC).", "r²SCAN+rVV10 states of a free atom in the DFT code (1 atoms): 39 s on 8 vCPUs (AMD EPYC).", "r²SCAN+rVV10 single points for the adatom's vibrations in the DFT code, 2 runs (65 atoms): 828 to 1,443 s each on 16 vCPUs (Intel Xeon).", "PBEsol relaxation of a bulk metal in the DFT code (1 atoms): 7 s on 8 vCPUs (AMD EPYC).", "PBEsol relaxation of a clean slab, 2 runs (64 atoms): 11 to 136 s each on 16 vCPUs (AMD EPYC).", "PBEsol single point of a clean slab, with the search for lower states, in the DFT code (64 atoms): 141 s on 16 vCPUs (AMD EPYC).", "PBEsol states of a free atom in the DFT code (1 atoms): 10 s on 8 vCPUs (AMD EPYC).", "PBEsol points that settle a minimum, and its search for lower states, in the DFT code, 2 runs (65 atoms): 187 to 229 s each on 16 vCPUs (AMD EPYC, Intel Xeon).", "PBEsol points that settle a saddle, and its search for lower states, in the DFT code (65 atoms): 285 s on 16 vCPUs (Intel Xeon).", "RPBE relaxation of a bulk metal in the DFT code (1 atoms): 6 s on 8 vCPUs (AMD EPYC).", "RPBE relaxation of a clean slab, 2 runs (64 atoms): 14 to 157 s each on 16 vCPUs (AMD EPYC).", "RPBE single point of a clean slab, with the search for lower states, in the DFT code (64 atoms): 157 s on 16 vCPUs (AMD EPYC).", "RPBE states of a free atom in the DFT code (1 atoms): 13 s on 8 vCPUs (AMD EPYC).", "RPBE points that settle a minimum, and its search for lower states, in the DFT code, 2 runs (65 atoms): 282 to 462 s each on 16 vCPUs (Intel Xeon).", "RPBE points that settle a saddle, and its search for lower states, in the DFT code (65 atoms): 409 s on 16 vCPUs (AMD EPYC 9755)."]}